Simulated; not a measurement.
{"formula": "VRuAs", "space_group": "F-43m", "property": "point defect", "of": {"defect": "interstitial H"}, "method": {"name": "DD-RSH-CAM supercell at one k-point, with the atoms held where r²SCAN left them after a search in PBEsol, and corrected for its size", "program": "VASP 6.6.1, with our DFT code for the band gap and the permittivities, and pydefect 0.10.1 for the correction", "known_error": "Hydrogen's levels were 0.13 eV from measured ones on average in eight semiconductors."}, "notes": ["Only its likeliest places were calculated, so a lower one may have been missed. Only the nearest neighbours are listed, so longer bonds may be left out."], "caution": "Some of these results are doubtful; see the notes after them.", "structure": {"cell": {"a": 5.75}, "sites": [["V", "4a", 0, 0, 0], ["Ru", "4c", 0.25, 0.25, 0.25], ["As", "4b", 0.5, 0.5, 0.5]], "relaxed_in": "r²SCAN", "starting_structure": "a calculated one from the Open Quantum Materials Database"}, "values": {"host_band_gap_eV": 1.0, "stable_charges": null, "transition_levels": [{"charges": "+1/-1", "above_valence_band_eV": null, "below_conduction_band_eV": null}]}, "ground_state": {"method": "r²SCAN", "program": "our DFT code", "energy_above_hull_meV_per_atom": 0, "magnetic_order": "none"}, "notes_on_the_results": {"notes": ["Charges from +1 to −1 were calculated, in a supercell of 48 atoms whose images lie 10.0 Å apart. There, at one mean-value k-point, away from Γ, VASP relaxed 13 defect structures with PBEsol, and then, with r²SCAN, the best at each charge that the defect held. A relaxation stops, often at its first step in the second functional, once it is predicted to gain under 4 meV more in the first or 8 meV in the second, and that gain is counted. One that runs out of steps may have up to 50 meV left. The size correction (after Kumagai and Oba) uses a static permittivity of 45.", "VASP then ran DD-RSH-CAM on two of the defect's structures and on the perfect cell, with the atoms held. Those are the states that were stable in r²SCAN or might become so, and the hybrid hasn't tested any other charge. The valence-band top is the perfect cell's highest level, moved by r²SCAN's step from its k-point to the true top, and the gap of 1.0 eV is DD-RSH-CAM's by our DFT code. DD-RSH-CAM's share of exact exchange falls from 100% at short range to 4% at long range, which is the inverse of the crystal's electronic permittivity, and is half way between at 0.3 Å. Where a band edge is made of d levels whose shell isn't full, DD-RSH-CAM's gap can be far too wide: by 1 to 3 eV in the monoxides from MnO to NiO (Liu et al., 2020, J. Phys.: Condens. Matter 32, 015502). In our tests it is 0.7 eV too wide in TiO₂, whose shell is empty, and in LiCoO₂, whose cobalt has no moment, it is 6.5 eV where HSE06 gives 4.2.", "In a hybrid, at least one of this crystal's defects came out stable throughout the gap with its spin spread over many atoms. So the host's own atoms probably take moments in any cell that has spin, which then lies far too low beside those that were run without it. No charge or level here is settled.", "As the Fermi level rises through the gap, the defect's charge seems to go from +1 to −1. (+1/−1) isn't settled, and came out 0.96 eV above the valence-band top and 0.04 eV below the conduction-band bottom. It takes more than one electron at once, but there the charge 0 lies 0.04 eV higher by a hydrogen-like estimate, so near that a negative U isn't shown.", "Counting from the valence-band top, the study from r²SCAN's energies, in HSE06's gap of 1.2 eV, has (+1/−1) at 1.14 eV. That puts (+1/−1) 0.02 eV below HSE06's conduction-band bottom.", "At a charge of +1, it has 1 Ru at 1.63 Å. At a charge of −1, it has 1 V at 1.61 Å.", "The remaining notes are on the crystal's structure and ground state.", "Learned potentials relaxed some other structures of this formula and put them higher, and DFT didn't calculate them, so one may still be lower.", "In r²SCAN, a gap as narrow as this crystal's is often half the real one, or less."]}, "run_times": {"this_property": ["Our DFT code, r²SCAN DFPT permittivity and Born charges with their ground state (3 atoms, 8×8×8 k-mesh, further k-points of its own for the field's response): 16 s on 4 vCPUs (AMD EPYC).", "Our DFT code, RPA@r²SCAN dielectric matrix at one q-point with its ground state (3 atoms, 2×2×2 k-mesh, 427 empty bands, 150 eV screening cutoff): 4 s on 4 vCPUs (AMD EPYC).", "Our DFT code, DD-RSH-CAM single point (3 atoms, 7×7×7 k-mesh): 16 s on 16 vCPUs (AMD EPYC).", "Our DFT code, DD-RSH-CAM's screened stand-in single point with band energies (3 atoms, 7×7×7 k-mesh, bands at 7 k-points): 71 s on 16 vCPUs (AMD EPYC).", "Our DFT code, r²SCAN single point (3 atoms, 6×6×6 k-mesh): 5 s on 4 vCPUs (AMD EPYC).", "Our DFT code, HSE06 single point with band energies (3 atoms, 7×7×7 k-mesh, bands at 7 k-points): 45 s on 16 vCPUs (AMD EPYC).", "Our DFT code, r²SCAN single point with band energies (3 atoms, 7×7×7 k-mesh, bands at 4 k-points): 5 s on 4 vCPUs (AMD EPYC).", "Our DFT code, r²SCAN DFPT Γ-point phonons, permittivity and Born charges with their ground state (3 atoms, 8×8×8 k-mesh, further k-points of its own for the field's response): 19 s on 4 vCPUs (AMD EPYC).", "pydefect, finite-size charge corrections, 14 runs: 2 to 3 s each on 4 vCPUs (AMD EPYC), summing to 32 s.", "Its runs, timed or not, include those on the perfect crystal, and the semilocal search for the defect's structures."]}}